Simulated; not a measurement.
{"formula": "RuAl", "space_group": "Pm-3m", "property": "dilute substitutional solute", "of": {"solute": "Sn"}, "method": {"name": "r²SCAN supercell, relaxed in a fixed cell and corrected for its strain", "program": "dft", "known_error": "In pure non-magnetic metals, plain r²SCAN missed 22 measured heats of solution by 0.13 eV on average and up to 0.5, 32 changes of volume by 0.6 Å³ and up to 3.8, with transition metals' the worst, and 18 bindings with a vacancy by 0.07 eV and up to 0.2, and all three heats at saturation were 0.3 to 0.7 eV too high; no compound was checked."}, "notes": ["One atom of Sn took the place of one of Al or Ru in a supercell of 64 atoms that repeats every 10.3 Å, and the atoms were relaxed in the fixed cell. Each of two unlike sites was calculated.", "No site between the atoms was calculated. Each relaxation kept its starting symmetry, so a lower form with less would have been missed. Zero-point motion and the entropy of vibrations are left out.", "In a compound the vacancy that binds most strongly may be a rare one, and the commonest may bind much less, or be repelled."], "structure": {"cell": {"a": 2.982}, "sites": [["Ru", "1a", 0, 0, 0], ["Al", "1b", 0.5, 0.5, 0.5]], "relaxed_in": "r²SCAN", "starting_structure": "a measured one from the Crystallography Open Database"}, "values": {"replaces": "Al", "heat_of_solution_from_its_element_eV": -0.04, "chemical_potential_of_the_replaced_atom_for_that_heat_from_its_element_eV": -1.42, "heat_of_solution_at_saturation_eV": 0.2, "change_of_volume_Å3_per_solute_atom": 6.6, "strongest_binding_with_a_neighbouring_vacancy_eV": 0.31, "that_vacancy_is_of": "Ru"}, "ground_state": {"method": "r²SCAN", "program": "dft", "energy_above_hull_meV_per_atom": 0, "magnetic_order": "none"}, "notes_on_the_results": {"notes": ["Its heat of solution on Al is −0.04 eV, counted from grey Sn (space group Fd-3m), so dissolving it gives off heat. That is for the growth of the host that favours the solute most, with a chemical potential, counted from the element at 0 K, of −1.42 eV for Al, in equilibrium with elemental Ru. It would be 0.98 eV on Ru, in the growth that favours each. At saturation the heat on Al is 0.20 eV, with chemical potentials, counted from the elements at 0 K, of −0.24 eV for Sn and −1.42 eV for Al, in equilibrium with elemental Ru and solid Ru₃Sn₇ from the Materials Project. The higher that is, the less dissolves. r²SCAN puts grey tin about 0.1 eV too low beside the metal, which raises a heat that is counted from it.", "Relaxing moves the nearest atoms: 8 Ru by 0.04 Å outwards on average; 6 Al by 0.04 Å outwards on average. By the cell's stress and the host's bulk modulus, each atom of Sn would swell the crystal by 6.6 Å³, or 50% of a mean atom's volume. For the fixed cell's strain, 0.02 eV has been taken off its energy there. No moment was put on the solute.", "Its binding energy with a vacancy of Ru at 2.58 Å is 0.31 eV, so they attract. There the Sn moves 0.13 Å towards the empty site. With other neighbours it is 0.07 eV for Al at 2.98 Å. Each is counted from the solute and the vacancy in cells of their own, with every cell corrected for its strain."]}, "run_times": {"this_property": ["Choice of a supercell: 3 s on 16 vCPUs (AMD EPYC).", "r²SCAN single point, 3 runs (2 atoms, 6,912 k-points): 5 to 6 s each on 4 vCPUs (AMD EPYC), summing to 16 s.", "r²SCAN single point, 12 runs: from 20 s (64 atoms, 3×3×3 k-mesh, spin-polarised) to 4.6 min (63 atoms, 6×6×6 k-mesh, spin-polarised) on 16 vCPUs, summing to 13 min.", "r²SCAN relaxation in a fixed cell, 14 runs (3×3×3 k-mesh): from 12 s (64 atoms, 3 steps) to 91 s (63 atoms, spin-polarised, 5 steps) on 16 vCPUs, summing to 7.2 min.", "Together these used 5.3 vCPU-hours.", "Its runs, timed or not, include those on the perfect crystal, but not any shared ones behind its elements' energies and its competing phases."]}}